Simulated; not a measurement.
{"formula": "Ni3Cu4", "space_group": "I4/mmm", "property": "magnetic moments under pressure", "method": {"name": "r²SCAN, from cells of slightly less and more volume with the shape and atoms relaxed, at 0 K", "program": "dft", "known_error": "In our tests of r²SCAN on three strongly magnetic metals, the net moment's fall with pressure was within 12% of the measured one in two of them, but three times too small in YFe₂, and in 29 crystals whose d ln m/d ln V was 1 or more, another meta-GGA found no magnetic order in half, and typically differed by a factor of two in the rest."}, "notes": ["The remaining notes are on the crystal's structure and ground state.", "r²SCAN can give a metal moments that are too large, or that the real one lacks, and can choose the wrong order."], "caution": "The crystal's structure or ground state is in some doubt; see the notes after the results.", "values": {"log_moment_slope_with_log_volume": 1.11, "hydrostatic_bulk_modulus_GPa": 186}, "structure": {"cell": {"a": 2.492, "c": 24.777}, "sites": [["Ni", "2a", 0, 0, 0], ["Ni", "4e", 0, 0, 0.2835], ["Cu", "4e", 0, 0, 0.1442], ["Cu", "4e", 0, 0, 0.4293]], "relaxed_in": "r²SCAN", "starting_structure": "a calculated one from the Alexandria database"}, "ground_state": {"method": "r²SCAN", "program": "dft", "energy_above_hull_meV_per_atom": 33, "magnetic_order": "ferromagnetic", "kind_of_order_is_decided_in_this_method": false}, "notes_on_the_results": {"notes": ["With 2% less and more volume (steps of 0.02 in ln V), and the shape and atoms relaxed, in the same magnetic order, the pressure changes by +3.91 and −3.53 GPa, which is a bulk modulus of 186 GPa. Each 1% of volume changes a by 0.32% and c by 0.35%.", "The integral of the spin density's size, which is 0.23 μB per atom, changes by −2.11% when squeezed and by +2.32% when stretched, so d ln m/d ln V is 1.11. The net moment changes by −0.018 and +0.022 μB per formula unit.", "The remaining notes are on the crystal's structure and ground state.", "The crystal's relaxation moved far from the starting structure.", "The magnetic order is undecided, since the lowest states are too close to rank with confidence."]}, "run_times": {"this_property": ["r²SCAN relaxation in a fixed cell, 7 runs (7 atoms, 1,323 k-points, spin-polarised): from 14 s (1 step) to 67 s (3 steps) on 16 vCPUs, summing to 4.6 min."]}}